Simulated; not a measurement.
{"formula": "SrW2O6", "space_group": "C2/m", "property": "relaxed structure and formation energy", "method": {"name": "r²SCAN+U (U = 3 eV on W)", "program": "dft", "known_error": "On oxides and halides with a U in our tests, it missed measured formation enthalpies by 0.03 eV per atom and volumes by 1% on average. Its competing phases and elements may have used one too. Put on one zero, their energies agreed within 0.13 meV per atom in nine of ten, but about one magnetic run in fifty ended in another state."}, "notes": ["DFT took every step of the relaxation. No distortion of lower symmetry was looked for, except any that an order of spins or orbitals brings, so the crystal may be unstable against one.", "The values with spin–orbit coupling rest on a further run, with no atom moved and the spins started along c. All the others leave it out.", "The hull is built from a list of measured and predicted phases of these elements, in the same method. Most of those were relaxed by a learned potential and then loosely by DFT, which in a few left the potential's cell as it was.", "The energies of the metals with a U, and of O₂, F₂ and Cl₂, each have a shift that is fitted to measured formation enthalpies.", "A label such as O1 counts that element's sites, in the structure's order.", "The formation energy is relative to fcc Sr (ferromagnetic in r²SCAN+U, unlike the real metal; the moments lower it by about 8 meV per atom), W's fitted energy and O₂'s fitted energy.", "Our list of phases has no other structure of this formula, so none was compared.", "The formation energy isn't corrected for spin–orbit coupling.", "The gap in r²SCAN+U may be too narrow, but a U on Mo or W can also open a gap in a crystal that is really a metal.", "The magnetic orders were compared without spin–orbit coupling, which is strong on W, and can change which is lowest.", "r²SCAN+U can choose the wrong magnetic order, or give one to a crystal that really has none.", "A U can give moments to a compound with one d electron that really has none, as it does the metal SrVO₃, and VO₂, whose ions really pair."], "caution": "Some of these results are doubtful; see the notes after them.", "values": {"formation_energy_eV_per_atom": -2.468, "energy_above_hull_meV_per_atom": 80, "band_gap_eV": 1.92, "gap_is_direct": false, "least_direct_gap_eV": 2.01, "density_g_per_cm3": 7.07, "volume_Å3_per_atom": 14.39, "magnetic_order": "ferromagnetic", "kind_of_order_is_decided_in_this_method": false, "net_moment_μB_per_formula_unit": 2.0, "band_gap_with_spin_orbit_eV": 1.91, "dimensions_of_bonding": 3, "is_polar": false, "nearest_neighbours_Å": {"W–O": 1.89, "Sr–O": 2.54}, "neighbours": {"Sr": "6 O (2 at 2.54 and 4 at 2.56 Å) [SrO₆ octahedron, angles 85 to 95°]", "W": "6 O (2 at 1.89, 2 at 1.98 and 2 at 2.09 Å) [WO₆ octahedron, uneven bonds, angles 78 to 99°]", "O1": "2 W at 1.98 Å (101° apart) and 1 Sr at 2.54 Å", "O2": "2 W at 1.89 and 2.09 Å (102° apart) and 1 Sr at 2.56 Å"}, "shortest_distances_of_other_pairs_Å": {"W–W": 3.05, "Sr–W": 3.91}, "lowest_mixture_of_other_formulas": [{"formula": "SrWO4", "space_group": "I4_1/a", "share_of_atoms": 0.667, "formation_energy_eV_per_atom": -2.828, "structure_is_from": "the Materials Project"}, {"formula": "WO2", "space_group": "P4_2/mnm", "share_of_atoms": 0.333, "formation_energy_eV_per_atom": -1.988, "structure_is_from": "the Materials Project"}], "energy_above_that_mixture_meV_per_atom": 80, "lower_form_from_a_second_start": {"space_group": "C2/m", "cell": {"a": 5.088, "b": 8.822, "c": 5.643, "beta": 94.14}, "sites": [["Sr", "2a", 0, 0, 0], ["W", "4h", 0, 0.3551, 0.5], ["O", "4i", 0.3691, 0, 0.7298], ["O", "8j", 0.1865, 0.1845, 0.3119]]}}, "structure": {"cell": {"a": 5.118, "b": 9.613, "c": 5.268, "beta": 92.09}, "sites": [["Sr", "2a", 0, 0, 0], ["W", "4h", 0, 0.3416, 0.5], ["O", "4i", 0.3828, 0, 0.7075], ["O", "8j", 0.191, 0.1863, 0.2993]], "relaxed_in": "r²SCAN+U (U = 3 eV on W)", "before_relaxation": {"source": "a calculated one from the Alexandria database", "space_group": "C2/m", "cell": {"a": 5.273, "b": 9.617, "c": 5.355, "beta": 91.25}, "sites": [["Sr", "2a", 0, 0, 0], ["W", "4h", 0, 0.339, 0.5], ["O", "4i", 0.3772, 0, 0.7077], ["O", "8j", 0.1927, 0.1848, 0.2981]]}}, "notes_on_the_results": {"notes": ["One compound that might be among its lowest competing phases, W₈O₂₁ (from the Materials Project, space group Pbam, with 116 atoms in its primitive cell), went uncalculated, so the energy above the hull may be too low.", "Another state ties with parallel spins, which are shown by convention.", "A second start reached a lower form with another magnetic state, so the kind of order isn't decided.", "Started from a learned potential's guess instead, DFT relaxes the crystal into another form, with space group C2/m and 14.03 Å³ per atom, which is 4 meV per atom lower. That form has no moments.", "Neighbours in that form: Sr has 6 O (2 at 2.50 and 4 at 2.53 Å) [SrO₆ octahedron, angles 80 to 100°]. W has 6 O (2 at 1.88, 2 at 1.97 and 2 at 2.11 Å) and 1 W at 2.56 Å [WO₆ octahedron, uneven bonds, angles 76 to 100°]. O1 has 2 W at 1.97 Å (81° apart) and 1 Sr at 2.50 Å. O2 has 2 W at 1.88 and 2.11 Å (104° apart) and 1 Sr at 2.53 Å. The shortest Sr–W distance is 3.88 Å.", "The other values and the later notes are of the crystal, and not of that form.", "The magnetic order is undecided, since the lowest states are too close to rank with confidence.", "The gap depends on the order: in r²SCAN+U and on the same k-points, another state, with opposed spins and no net moment, has a gap that is 0.14 eV wider.", "Occupations of the d shells' natural orbitals, out of 1 for each spin, with U = 3 eV on W: W, majority 0.97, 0.39, 0.34, 0.32 × 2 and minority 0.36, 0.34, 0.27, 0.25, 0.17.", "The electrons with a U may settle in several states, and this is the lowest that a search found in this cell.", "The band gap is indirect, from a point near k = (0.47, 0, −0.17) to the zone-boundary point k = (0.5, 0.5, 0). Both edges of the gap belong to the majority spin. The least direct gap within one spin lies at the zone-boundary point k = (0.5, 0.5, 0). Here k is in the reciprocal axes of the conventional cell.", "A U works against bonds between atoms of Mo or W, and favours moments in their place: in our tests with r²SCAN, it removed the pairs of MoO₂'s measured structure, and took the real La₂Mo₂O₇ from 9 to 67 meV per atom above the hull. Here such atoms have moments and lie near enough to bond, so those moments, the structure and any gap may be false, and the crystal may seem more stable than it is."]}, "run_times": {"relaxation_and_ground_state": ["The learned potential PET-MAD, first guess at the structure, which DFT may not use (9 atoms): 9 s on 4 vCPUs (Intel Xeon).", "r²SCAN+U single point, 27 runs: from 4 s (9 atoms, 48 k-points, spin-polarised, light settings) to 45 s (18 atoms, 144 k-points, spin-polarised) on 4 vCPUs, summing to 5.4 min.", "r²SCAN+U relaxation, 3 runs (9 atoms): from 9 s (45 k-points, spin-polarised, 7 steps) to 18 s (81 k-points, spin-polarised, 6 steps) on 4 vCPUs, summing to 45 s.", "r²SCAN+U search for the lowest filling of the orbitals, 2 runs (9 atoms, 3×3×3 k-mesh, spin-polarised, light settings): 13 to 45 s each on 4 vCPUs (Intel Xeon).", "r²SCAN+U single point with band energies, 2 runs (9 atoms, 288 k-points, spin-polarised): 15 s (bands at 19 k-points) and 28 s (bands at 152 k-points) on 4 vCPUs (Intel Xeon 6975P-C).", "r²SCAN+U+SOC single point with band energies (9 atoms, 45 k-points, bands at 17 k-points): 21 s on 16 vCPUs (AMD EPYC).", "Together these used 38 vCPU-minutes."]}}